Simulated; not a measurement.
{"material": "P6/mmm TaB₂(10-11) on P6₃/mmc NiAs(10-10)", "family": "joints between two conductors", "design": {"substrate": "NiAs", "film": "TaB2", "fit": 1}, "method": "One abrupt interface between two stoichiometric slabs in vacuum, at 0 K, with the film strained to the substrate. Indices are on the axes of each space group's standard setting. Each crystal was relaxed beforehand in r²SCAN+rVV10 in VASP. The learned potential PET-MAD ranked its faces and endings, and with D3 chose the arrangement, and but for magnetic metals and some other magnets set the film's thinning and inner displacements and each slab's far face, which DFT holds as they are. r²SCAN+rVV10 in our DFT code (PAW, 480 eV, dipole correction) relaxed up to 6 Å on each side of the interface, and the same atoms of each slab alone, for up to three pairs of endings. The values are those of the pair with the highest work of separation less the cost of its two cuts, which is the potential's less what the bare slabs gain in DFT.", "check_against_measurements": {"summary": "The works were compared with published values for 30 pairs. The 6 pairs of solid elements, whose values rest on estimated surface energies, were 0.27 J/m² off (root mean square), but the 24 of a metal on a carbide, nitride or boride, mostly measured as liquid drops and then raised by 28% (the median by which the solid metals' calculated surface energies exceed their liquids' measured surface tensions), were 1.3 J/m² too high on average, and their differences hardly beat predicting none (1.15 against 1.26 J/m²). The work functions of 41 faces, nearly all of elements, were 0.31 eV off, and 0.11 eV too low on average. Works between other compounds, and the distance, are unchecked. About a fifth of the library was added after this comparison: most of its magnets, ordered alloys and semimetals, every crystal of over 24 atoms, and those with Pr, Nd or a noble gas.", "properties": {"work of separation": {"bar": "missed, with an error in a change of 1.18 J/m², against a bar of 0.45 and 1.44 for predicting no change", "least_change_taken_as_resolved": "1.45 J/m²"}, "contact potential": {"bar": "missed, with an error in a change of 0.41 eV, against a bar of 0.30 and 0.82 for predicting no change", "least_change_taken_as_resolved": "0.45 eV"}}}, "warnings": ["Nothing tests how far the two crystals would react in time, or whether this interface could be grown. Other faces, endings or oxygen contents can give very different values."], "caution": "Some of these results are doubtful; see the notes after them.", "substrate": {"formula": "NiAs", "space_group": "P6_3/mmc", "lattice_lengths_A": [3.593, 3.593, 4.999], "face": "(10-10)", "cells_in_the_ending": 1, "outer_planes_before_relaxing": "As, Ni₂ at 1.0 Å, As at 2.1 Å", "on_the_relaxed_bare_face": "each element's outermost atom lies at a depth of 0.0 Å for As and 1.1 Å for Ni", "bare_work_function_eV": 5.09}, "film": {"formula": "TaB2", "space_group": "P6/mmm", "lattice_lengths_A": [3.082, 3.082, 3.31], "face": "(10-11)", "cells_in_the_ending": 1, "outer_planes_before_relaxing": "B, Ta at 0.3 Å, B at 0.7 Å, B at 2.1 Å", "on_the_relaxed_bare_face": "each element's outermost atom lies at a depth of 0.0 Å for B and 0.4 Å for Ta", "note": "The lattice lengths are the unstrained crystal's, and the bare levels the strained film's.", "bare_work_function_eV": 4.52}, "fit": "4 cells of TaB₂(10-11) on 3 of NiAs(10-10), with [1-210] along [1-21-3], in 53.9 Å² and 120 atoms; the film is strained by +3.1% and −0.3% in the plane and −0.1% along its normal", "values": {"work_of_separation_J_per_m2": 1.94, "shortest_distance_across_A": 2.04, "contact_potential_eV": -0.57}, "standard_errors": {}, "definitions": {"work_of_separation_J_per_m2": "The energy to part the interface into two relaxed slabs, with the film still strained.", "shortest_distance_across_A": "The shortest distance between an atom of the substrate and one of the film.", "contact_potential_eV": "The film's work function less the substrate's, on the bare faces that join."}, "search": ["the learned potential PET-MAD, with D3's dispersion, relaxed 32 placings, and has a work of separation of 2.24 J/m² for this one", "NiAs ends, before relaxing and in one cell of its face, in As, Ni₂ at 1.0 Å, As at 2.1 Å", "TaB₂ ends, before relaxing and in one cell of its face, in B, Ta at 0.3 Å, B at 0.7 Å, B at 2.1 Å"], "other_endings": [], "bonding": "shortest distance across 2.04 Å (B–Ni, the film's atom first); contacts within 1.17 times their covalent radii and 0.7 Å of both atoms' shortest: B–Ni 3.7 per nm² at 2.04–2.07 Å, B–As 5.6 per nm² at 2.06–2.30 Å, Ta–Ni 5.6 per nm² at 2.54–3.18 Å, Ta–As 3.7 per nm² at 2.60–2.65 Å", "structure": {"cell_A": [[3.593, 4.999, 0.0], [-7.187, 4.999, 0.0], [0.0, 0.0, 38.4]], "symbols": "As Ni Ni As As Ni Ni As As Ni Ni As As Ni Ni As As Ni Ni As As Ni Ni As As Ni Ni As As Ni Ni As As Ni Ni As As Ni Ni As As Ni Ni As As Ni Ni As B Ta B B Ta B B Ta B B Ta B B Ta B B Ta B B Ta B B Ta B B Ta B B Ta B B Ta B B Ta B B Ta B B Ta B B Ta B B Ta B B Ta B B Ta B B Ta B B Ta B B Ta B B Ta B B Ta B B Ta B", "substrate_atoms": 48, "positions_from_the_learned_potential_A": [[-3.59, 6.25, 7.36], [-1.8, 5.04, 8.41], [-1.8, 7.46, 8.41], [-3.6, 3.75, 9.21], [-1.8, 6.25, 10.4], [-0.0, 4.99, 11.37], [-3.59, 2.51, 11.37], [-1.8, 8.75, 12.4], [-3.59, 6.25, 13.43], [-1.76, 5.01, 14.52], [-1.79, 7.5, 14.47], [-3.58, 3.75, 15.35], [-1.75, 6.37, 16.64], [-3.57, 5.1, 17.21], [-3.72, 7.36, 18.13], [-5.41, 3.85, 18.22], [-0.0, 1.25, 7.36], [-5.39, 5.04, 8.41], [-5.39, 7.46, 8.41], [-3.6, 8.75, 9.21], [-5.39, 6.25, 10.4], [-3.59, 4.99, 11.37], [-3.59, 7.51, 11.37], [1.8, 3.75, 12.4], [0.0, 1.25, 13.43], [-5.41, 5.01, 14.45], [1.8, 2.5, 14.41], [-3.6, 8.7, 15.4], [-5.38, 6.36, 16.54], [-3.58, 9.97, 17.31], [0.08, 2.54, 17.63], [1.75, 3.99, 18.27], [-0.0, 6.25, 7.36], [1.79, 5.04, 8.41], [-1.8, 2.46, 8.41], [-0.0, 3.75, 9.21], [1.8, 6.25, 10.4], [-3.59, 9.99, 11.37], [0.0, 2.51, 11.37], [-1.8, 3.75, 12.4], [0.0, 6.25, 13.43], [1.77, 5.01, 14.5], [-1.79, 2.5, 14.4], [-0.01, 3.7, 15.48], [-1.8, 1.28, 16.58], [-0.03, 5.46, 18.24], [-3.55, 2.67, 17.43], [-1.75, 3.73, 18.39], [1.58, 4.9, 31.04], [-5.0, 7.62, 30.65], [0.15, 4.03, 30.69], [-0.79, 4.68, 29.02], [1.64, 4.86, 28.66], [-0.39, 6.27, 28.33], [1.34, 3.19, 26.95], [-0.69, 4.61, 26.61], [1.77, 4.76, 26.26], [0.83, 5.42, 24.88], [1.5, 3.07, 24.53], [-0.53, 4.49, 24.19], [-4.18, 8.9, 22.8], [0.99, 5.31, 22.46], [1.63, 2.98, 22.1], [0.66, 3.62, 20.73], [-4.03, 8.79, 20.45], [1.08, 5.2, 20.01], [-4.71, 3.65, 31.04], [-0.51, 6.37, 30.65], [-2.55, 7.78, 30.69], [-3.49, 8.43, 29.02], [-4.65, 3.61, 28.66], [-6.68, 5.02, 28.33], [-1.35, 6.94, 26.95], [-3.39, 8.36, 26.61], [-4.51, 3.51, 26.26], [-5.46, 4.17, 24.88], [-1.19, 6.83, 24.55], [-3.23, 8.24, 24.19], [-3.28, 2.65, 22.82], [-5.31, 4.07, 22.49], [-1.06, 6.74, 22.17], [-1.98, 7.36, 20.73], [-3.15, 2.53, 20.46], [-5.12, 3.95, 20.18], [-0.21, 2.4, 31.04], [-6.8, 5.12, 30.65], [-1.65, 1.53, 30.69], [-2.59, 2.18, 29.02], [-0.16, 2.36, 28.66], [-2.18, 3.78, 28.33], [-0.45, 0.69, 26.95], [-2.49, 2.11, 26.61], [-0.02, 2.26, 26.26], [-0.97, 2.92, 24.88], [-0.29, 0.58, 24.52], [-2.33, 1.99, 24.19], [-5.97, 6.4, 22.78], [-0.82, 2.8, 22.46], [-0.17, 0.49, 22.1], [-1.11, 1.12, 20.62], [-5.84, 6.32, 20.4], [-0.61, 2.66, 19.97], [-2.91, 6.15, 31.04], [-2.31, 3.87, 30.65], [-4.35, 5.28, 30.69], [-5.28, 5.93, 29.02], [-2.85, 6.11, 28.66], [-4.88, 7.52, 28.33], [-3.15, 4.44, 26.95], [-5.18, 5.86, 26.61], [-2.72, 6.01, 26.26], [-3.66, 6.67, 24.88], [-3.0, 4.33, 24.54], [-5.03, 5.75, 24.19], [-1.49, 5.15, 22.85], [-3.51, 6.56, 22.47], [-2.86, 4.24, 22.14], [-3.77, 4.9, 20.68], [-1.35, 5.08, 20.54], [-3.33, 6.46, 19.99]], "relaxed_positions_A": [[-3.59, 6.25, 7.36], [-1.8, 5.04, 8.41], [-1.8, 7.46, 8.41], [-3.6, 3.75, 9.21], [-1.8, 6.25, 10.4], [-0.0, 4.99, 11.37], [-3.59, 2.51, 11.37], [-1.8, 8.75, 12.4], [-3.59, 6.25, 13.43], [-1.74, 5.03, 14.52], [-1.77, 7.5, 14.52], [-3.57, 3.79, 15.48], [-1.67, 6.21, 16.61], [-3.47, 5.11, 17.45], [-4.87, 6.71, 18.72], [-5.43, 4.19, 18.38], [-0.0, 1.25, 7.36], [-5.39, 5.04, 8.41], [-5.39, 7.46, 8.41], [-3.6, 8.75, 9.21], [-5.39, 6.25, 10.4], [-3.59, 4.99, 11.37], [-3.59, 7.51, 11.37], [1.8, 3.75, 12.4], [0.0, 1.25, 13.43], [-5.42, 4.99, 14.46], [1.79, 2.52, 14.4], [-3.59, 8.66, 15.45], [-5.33, 6.35, 16.46], [-3.65, 10.06, 17.23], [0.12, 2.63, 17.48], [1.79, 4.03, 18.39], [-0.0, 6.25, 7.36], [1.79, 5.04, 8.41], [-1.8, 2.46, 8.41], [-0.0, 3.75, 9.21], [1.8, 6.25, 10.4], [-3.59, 9.99, 11.37], [0.0, 2.51, 11.37], [-1.8, 3.75, 12.4], [0.0, 6.25, 13.43], [1.84, 5.03, 14.52], [-1.78, 2.55, 14.41], [0.01, 3.8, 15.49], [-1.78, 1.45, 16.5], [-0.29, 5.31, 18.57], [-3.68, 2.58, 17.55], [-1.81, 3.42, 18.63], [1.27, 4.62, 31.34], [-5.32, 7.33, 30.95], [-0.17, 3.75, 30.99], [-1.11, 4.39, 29.32], [1.33, 4.57, 28.96], [-0.7, 5.99, 28.64], [1.03, 2.9, 27.25], [-1.01, 4.32, 26.91], [1.46, 4.48, 26.56], [0.52, 5.13, 25.18], [1.17, 2.81, 24.85], [-0.85, 4.21, 24.49], [-4.52, 8.63, 23.12], [0.64, 5.05, 22.77], [1.3, 2.7, 22.42], [0.35, 3.36, 21.02], [-4.4, 8.51, 20.79], [0.81, 4.91, 20.27], [-5.02, 3.37, 31.34], [-0.83, 6.08, 30.95], [-2.86, 7.5, 30.99], [-3.8, 8.14, 29.32], [-4.96, 3.33, 28.96], [-6.99, 4.74, 28.64], [-1.67, 6.65, 27.25], [-3.7, 8.07, 26.91], [-4.83, 3.23, 26.56], [-5.77, 3.88, 25.18], [-1.52, 6.55, 24.85], [-3.55, 7.96, 24.5], [-3.61, 2.38, 23.1], [-5.65, 3.8, 22.79], [-1.4, 6.48, 22.42], [-2.33, 7.1, 20.88], [-3.47, 2.26, 20.71], [-5.47, 3.68, 20.37], [-0.53, 2.12, 31.34], [-7.12, 4.83, 30.95], [-1.97, 1.25, 30.99], [-2.9, 1.89, 29.32], [-0.47, 2.08, 28.96], [-2.5, 3.49, 28.64], [-0.77, 0.4, 27.25], [-2.8, 1.82, 26.91], [-0.34, 1.98, 26.56], [-1.28, 2.63, 25.18], [-0.62, 0.29, 24.85], [-2.65, 1.71, 24.49], [-6.31, 6.13, 23.12], [-1.16, 2.53, 22.78], [-0.51, 0.22, 22.43], [-1.41, 0.85, 20.93], [-6.19, 6.03, 20.78], [-0.95, 2.41, 20.34], [-3.22, 5.87, 31.34], [-2.62, 3.58, 30.95], [-4.66, 5.0, 30.99], [-5.6, 5.64, 29.32], [-3.17, 5.82, 28.96], [-5.19, 7.24, 28.64], [-3.46, 4.15, 27.25], [-5.5, 5.57, 26.91], [-3.03, 5.73, 26.56], [-3.98, 6.38, 25.18], [-3.32, 4.05, 24.85], [-5.34, 5.46, 24.49], [-1.82, 4.89, 23.14], [-3.82, 6.28, 22.78], [-3.19, 3.96, 22.43], [-4.1, 4.61, 21.0], [-1.71, 4.82, 20.82], [-3.7, 6.18, 20.3]], "largest_force_eV_per_A": 0.024}, "notes_on_the_results": {"warnings": ["The joined cell has rearranged, moving an atom of Ni in NiAs by 1.9 Å, and another search could end elsewhere."]}, "run_times": ["structure search with the learned potential PET-MAD and D3 (120 atoms): 291 s on 16 vCPUs (AMD EPYC).", "r²SCAN+rVV10 relaxation of a slab in our DFT code, 3 runs (48 to 120 atoms): 57 to 1,708 s each on 16 vCPUs (AMD EPYC, Intel Xeon).", "r²SCAN+rVV10 single point of a slab in our DFT code, 3 runs (48 to 120 atoms): 46 to 215 s each on 16 vCPUs (AMD EPYC, Intel Xeon)."]}